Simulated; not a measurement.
{"formula": "Ca2Zn12Ga5", "space_group": "R-3m", "property": "optical response and colour of a metal", "method": {"name": "r²SCAN", "program": "dft", "known_error": "In our tests on 21 metals, its reflectance near 633 nm missed the measured one by 4 percentage points in the median, but by 19 to 28 in copper, TiN and AuAl₂, and in an earlier test by 38 in VN."}, "notes": ["The spectrum is that of independent particles, without local fields or spin–orbit coupling. The free electrons' damping isn't calculated, but taken as 0.1 eV. The transitions between bands are smeared by 0.1 eV, and their lifetimes, which would smooth peaks and dips, are left out.", "A reflectance is a flat surface's at normal incidence, and the colour is that of its mirror reflection in daylight. They and ε are means over polarisations. The film is free-standing and has that mean ε, and the sunlight is AM1.5G. The sphere is far smaller than the wavelength, and a value for a range is a mean over photon energy.", "The lowest plasmon is taken as the first energy at which ε₁ rises through zero with an ε₂ under 2, or under 5 if that zero is sharp. The strongest peak of energy loss can lie far higher. Over 8 eV ε₁ often grazes zero, so the plasmon can be many eV wide, and another zero could have counted. Its energy hasn't been tested against measurement."], "values": {"unscreened_plasma_energy_of_free_electrons_eV": 4.72, "least_unscreened_plasma_energy_over_polarisations_eV": 4.44, "polarisation_of_plasmon_and_onset": "none, as they are those of the mean ε", "lowest_plasmon_eV": 12.75, "interband_onset_eV": null, "reflectance_percent": {"450 nm": 76, "550 nm": 74, "633 nm": 74, "650 nm": 73}, "permittivity_at_633_nm": {"ε1": -20, "ε2": 36}, "interband_ε2": {"0.5 eV": 137, "0.75 eV": 102, "1 eV": 76, "1.25 eV": 65, "1.5 eV": 50, "2 eV": 34, "3 eV": 14, "5 eV": 3.5}, "plasmonic_quality_−ε1/ε2_at_633_nm": 0.56, "colour_CIELAB": {"L*": 89, "a*": 1, "b*": -2, "C*": 2}, "sunlight_absorbed_by_an_opaque_piece_percent": 24, "daylight_through_a_10_nm_film_percent": 11, "width_of_hyperbolic_range_eV": 0.0, "absorption_of_a_small_sphere_in_water_um2_per_um3": {"400 to 700 nm": 7.5, "700 to 1350 nm": 2.3}, "mean_interband_ε2_from_800_to_2500_nm": 83}, "structure": {"cell": {"a": 9.197, "c": 12.86}, "sites": [["Ca", "6c", 0, 0, 0.3348], ["Zn", "18f", 0.3166, 0, 0], ["Zn", "18h", 0.1606, 0.8394, 0.4931], ["Ga", "6c", 0, 0, 0.0974], ["Ga", "9d", 0.5, 0, 0.5]], "relaxed_in": "r²SCAN", "starting_structure": "a calculated one from the Alexandria database"}, "ground_state": {"method": "r²SCAN", "program": "dft", "energy_above_hull_meV_per_atom": 85, "magnetic_order": "none"}, "notes_on_the_results": {"notes": ["The free electrons' plasma energy is 4.72 eV (4.8 across c and 4.4 along c). With the transitions between bands, the lowest plasmon lies at 12.75 eV, where the mean ε₁ rises through zero and ε₂, with the free electrons' part, is 0.48.", "The mean ε₂ of the transitions between bands is already over 1 at 0.3 eV, the lowest energy that is looked at, so no onset is given. A clear window, in which it stays under 1 just above the plasmon, is looked for only where the plasmon lies under 5 eV.", "At 633 nm, depending on the polarisation, it reflects 76% across c and 68% along c, a contrast of 8 points.", "The absorption of a small sphere of it in water has no strong, clear peak between 0.5 and 5 eV, but rises to 75 μm² per μm³ by 5 eV. The sphere's plasmon needs ε₁ near −3.5 and a small ε₂."]}, "run_times": {"this_property": ["r²SCAN single point with independent-particle optics (19 atoms, 200 k-points, 222 bands, k·p interpolation between the k-points): 6.5 min on 4 vCPUs (Intel Xeon)."]}}